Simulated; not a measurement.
{"formula": "ScPaVO6", "space_group": "C2", "property": "band gap", "method": {"name": "HSE06, without phonons or spin–orbit coupling, but for the values that name the coupling", "program": "dft", "known_error": "In our tests on seven magnetic oxides of Ti or V, HSE06's gap was 0.9 to 2.2 eV wider than the measured one."}, "notes": ["The least direct gap is taken within one spin.", "HSE06's band edges were sought on its k-mesh, at points where the ground state's bands lie at or near their edges, and where its own levels pointed to a narrower gap. So a place that symmetry doesn't fix is usually taken from those bands, and is only rough.", "Excitations within a partly filled d shell can absorb light far below this gap.", "That is with the moments along c, and is only an estimate, since a magnet's band edges may be other states in the two methods.", "Coordinates of k are in the reciprocal axes of the conventional cell.", "The remaining notes are on the crystal's structure and ground state.", "Few compounds of Pa have been made, so a missing competing phase is likelier than usual.", "r²SCAN can choose the wrong magnetic order, or give one to a crystal that really has none."], "caution": "The crystal's structure or ground state is in some doubt; see the notes after the results.", "values": {"band_gap_eV": 2.83, "gap_type": "indirect, but nearly direct", "valence_top_at": "near k = (0.6, 0, 0.32)", "conduction_bottom_at": "near k = (0.08, 0.42, −0.42)", "least_direct_gap_eV": 2.84, "least_direct_gap_at": "near k = (0.6, 0, 0.32)", "band_gap_with_spin_orbit_eV": 2.83, "sizes_of_the_largest_moments_within_atomic_spheres_μB": {"V": 0.77}}, "structure": {"cell": {"a": 5.179, "b": 8.889, "c": 9.553, "beta": 90.08}, "sites": [["Sc", "4c", 0.0097, 0, 0.2494], ["Pa", "2a", 0, 0.3305, 0], ["Pa", "2b", 0, 0.3302, 0.5], ["V", "4c", 0.0041, 0.6651, 0.2501], ["O", "4c", 0.1413, 0.8137, 0.6404], ["O", "4c", 0.1527, 0.5046, 0.6327], ["O", "4c", 0.156, 0.5129, 0.1413], ["O", "4c", 0.1641, 0.8231, 0.1339], ["O", "4c", 0.1768, 0.1639, 0.6338], ["O", "4c", 0.1908, 0.1638, 0.1318]], "relaxed_in": "r²SCAN", "starting_structure": "a calculated one from the Alexandria database"}, "ground_state": {"method": "r²SCAN", "program": "dft", "energy_above_hull_meV_per_atom": 76, "band_gap_eV": 0.75, "band_gap_with_spin_orbit_eV": 0.75, "magnetic_order": "ferromagnetic", "kind_of_order_is_decided_in_this_method": false}, "notes_on_the_results": {"notes": ["Both edges belong to the majority spin.", "Spin–orbit coupling doesn't change the gap in r²SCAN on this structure, and so is taken not to change HSE06's.", "The remaining notes are on the crystal's structure and ground state.", "The crystal's relaxation began in space group P312 with 9 atoms in the primitive cell, and didn't keep that symmetry."]}, "run_times": {"this_property": ["HSE06 single point with band energies (18 atoms, 32 k-points, bands at 6 k-points, spin-polarised): 4.7 min on 16 vCPUs (Intel Xeon)."]}}